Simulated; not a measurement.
{"formula": "Fe15Si", "space_group": "Pm-3m", "property": "relaxed structure and formation energy", "method": {"name": "r²SCAN", "program": "dft", "known_error": "On magnetic metals in our tests, it missed measured formation enthalpies by 0.08 eV per atom and volumes by 2% on average. Its competing phases and elements may have used one too. Put on one zero, their energies agreed within 0.13 meV per atom in nine of ten, but about one magnetic run in fifty ended in another state."}, "notes": ["A learned potential took the relaxation's first steps, and DFT finished it. No distortion of lower symmetry was looked for, except any that an order of spins or orbitals brings, so the crystal may be unstable against one.", "The hull is built from a list of measured and predicted phases of these elements, in the same method. Most of those were relaxed by a learned potential and then loosely by DFT, which in a few left the potential's cell as it was.", "In our tests the cohesive energies of 22 transition metals missed by 0.4 eV per atom on average, and a compound carries its elements' errors in proportion.", "The states at the Fermi level are averaged over about 0.1 eV.", "A label such as Fe1 counts that element's sites, in the structure's order.", "The formation energy is relative to ferromagnetic bcc Fe and diamond Si.", "Our list of phases has no other structure of this formula, so none was compared.", "r²SCAN puts the magnetic metals Cr, Fe and Co too low in energy beside many of their compounds, so one that has been made can seem unstable, most of all where that element is among its competing phases. In our tests, the formation energies of CoSb, Co₂P, Zr₂Co, HfCo₂, FeGe, FeSi and Cr₃Si lay about 0.1 to 0.2 eV per atom above measured ones, but those of Pt's alloys with Cr or Fe (CrPt₃, FePt, FePt₃ and Fe₃Pt) lay about as far below.", "r²SCAN can give a metal moments that are too large, or that the real one lacks, and can choose the wrong order."], "structure": {"cell": {"a": 5.711}, "sites": [["Fe", "1a", 0, 0, 0], ["Fe", "3c", 0, 0.5, 0.5], ["Fe", "3d", 0.5, 0, 0], ["Fe", "8g", 0.2501, 0.2501, 0.2501], ["Si", "1b", 0.5, 0.5, 0.5]], "relaxed_in": "r²SCAN", "before_relaxation": {"source": "a guess, made by putting other elements into another crystal's structure, and relaxing or resizing it with learned potentials", "space_group": "Pm-3m", "cell": {"a": 5.704}, "sites": [["Fe", "1a", 0, 0, 0], ["Fe", "3c", 0, 0.5, 0.5], ["Fe", "3d", 0.5, 0, 0], ["Fe", "8g", 0.2496, 0.2496, 0.2496], ["Si", "1b", 0.5, 0.5, 0.5]]}}, "values": {"formation_energy_eV_per_atom": -0.068, "energy_above_hull_meV_per_atom": 0, "cohesive_energy_eV_per_atom": 4.73, "band_gap_eV": 0.0, "states_at_fermi_level_per_eV_per_atom": 0.51, "unenhanced_sommerfeld_coefficient_mJ_per_K2_per_mol_of_atoms": 1.2, "density_g_per_cm3": 7.72, "volume_Å3_per_atom": 11.64, "magnetic_order": "ferromagnetic", "kind_of_order_is_decided_in_this_method": true, "net_moment_μB_per_formula_unit": 38.7, "dimensions_of_bonding": 3, "is_polar": false, "nearest_neighbours_Å": {"Fe–Fe": 2.47, "Fe–Si": 2.47}, "neighbours": {"Fe1": "14 Fe (8 at 2.47 and 6 at 2.86 Å)", "Fe2": "12 Fe (8 at 2.47 and 4 at 2.86 Å) and 2 Si at 2.86 Å", "Fe3": "14 Fe (8 at 2.47 and 6 at 2.86 Å)", "Fe4": "1 Si at 2.47 Å and 13 Fe (7 at 2.47, 3 at 2.85 and 3 at 2.86 Å)", "Si": "14 Fe (8 at 2.47 and 6 at 2.86 Å)"}, "lowest_mixture_of_other_formulas": [{"formula": "Fe17Si", "space_group": "C2/m", "share_of_atoms": 0.562, "formation_energy_eV_per_atom": -0.06, "structure_is_from": "our own calculations"}, {"formula": "Fe13Si", "space_group": "P2/m", "share_of_atoms": 0.438, "formation_energy_eV_per_atom": -0.077, "structure_is_from": "our own calculations"}], "energy_above_that_mixture_meV_per_atom": 0}, "notes_on_the_results": {"notes": ["The relaxed crystal is itself among the listed phases, one built by analogy with a form of Fe₁₄AlSi."]}, "run_times": {"relaxation_and_ground_state": ["The learned potential PET-OMat, first guess at the structure, which DFT may not use (16 atoms): 8 s on 4 vCPUs (Intel Xeon).", "r²SCAN single point, 8 runs (16 atoms): from 8 s (256 k-points, light settings) to 30 s (256 k-points, spin-polarised, light settings) on 4 vCPUs (AMD EPYC), summing to 2.7 min.", "r²SCAN single point, 3 runs (spin-polarised): from 22 s to 75 s (both of those: 16 atoms, 1,372 k-points) on 16 vCPUs (AMD EPYC), summing to 2.2 min.", "r²SCAN relaxation, 2 runs (spin-polarised): 13 s (16 atoms, 256 k-points, 7 steps) and 3.0 min (32 atoms, 175 k-points, 6 steps) on 16 vCPUs (AMD EPYC).", "r²SCAN single point, 2 runs (16 atoms, 256 k-points, spin-polarised, light settings): 1.9 to 2.7 min each on 16 vCPUs.", "r²SCAN single point (16 atoms, 256 k-points, spin-polarised, light settings): 47 s on 4 vCPUs (AMD EPYC).", "r²SCAN single point, with its SCF unconverged (16 atoms, 256 k-points, spin-polarised, light settings): 2.8 min on 4 vCPUs (AMD EPYC).", "r²SCAN relaxation, 2 runs (16 atoms, spin-polarised): 83 s (256 k-points, 5 steps) and 2.4 min (1,372 k-points, 4 steps) on 16 vCPUs (AMD EPYC).", "r²SCAN single point with band energies (16 atoms, 1,372 k-points, bands at 55 k-points, spin-polarised): 24 s on 16 vCPUs (AMD EPYC).", "Together these used 4.2 vCPU-hours."]}}